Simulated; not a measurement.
{"formula": "SrSe", "space_group": "Fm-3m", "property": "the optical frequencies, with the atoms that move in each", "method": {"name": "lattice dynamics at Γ, starting from the crystal as relaxed in revPBE", "program": "our DFT code", "run_in": "revPBE", "as_run": ["Our DFT code calculated the vibrations at Γ by perturbation theory in revPBE, for the relaxed crystal."], "in_general": "The harmonic frequencies at the zone centre of the primitive cell are calculated in the ground state's own method and magnetic order, for a metal or an insulator. They leave out the longitudinal shift, anharmonicity and the rest of the zone, so they can't show that a crystal is stable. Against 15 or more crystals' measurements, r²SCAN's and HSE06's highest frequency was typically 2 or 3% off, more if soft. Our DFT code gives the force constants, or VASP the forces on displaced atoms, from which our own scripts take them. The scripts impose the crystal's symmetry and the acoustic sum rule, and find the modes."}, "notes": ["Our DFT code calculated the vibrations at Γ by perturbation theory in revPBE, for the relaxed crystal."], "structure": {"cell": {"a": 6.362}, "sites": [["Sr", "4a", 0, 0, 0], ["Se", "4b", 0.5, 0.5, 0.5]], "relaxed_in": "revPBE", "starting_structure": "a measured one from the Crystallography Open Database"}, "values": {"lowest_optical_vibration_at_Γ_in_cm⁻¹": 120, "highest_vibration_at_Γ_without_the_longitudinal_shift_in_cm⁻¹": 120}, "notes_on_the_results": {"notes": ["Optical vibrations at Γ in cm⁻¹: 120 (×3). Its kinetic energy is 53% Se and 47% Sr. In a polar crystal these are the transverse frequencies.", "Each element's frequency in cm⁻¹, if one of its atoms moved in every primitive cell, all in step, with the other atoms held, as a root mean square over sites and directions: Sr 82 and Se 87. The root mean square of all the frequencies at Γ, with the three acoustic ones as zero, is 85 cm⁻¹."]}, "run_times": {"this_calculation": ["Our DFT code, revPBE DFPT Γ-point phonons with their ground state (2 atoms, 6×6×6 k-mesh): 3 s on 4 vCPUs (AMD EPYC)."]}}